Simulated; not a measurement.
{"formula": "RbCeMnTe3", "space_group": "Cmcm", "property": "band gap", "method": {"name": "HSE06, without phonons or spin–orbit coupling", "program": "dft", "known_error": "In our tests on 44 magnetic insulators of 3d metals, HSE06 missed the measured gap, mostly an edge of absorption, by 0.7 eV on average, and was usually too wide."}, "notes": ["Whether the gap is direct is judged in the zone of the magnetic cell, which is twice as large as the crystal's primitive cell and folds its bands.", "Spin–orbit coupling, which is left out, splits a partly filled f shell, and may change this gap markedly.", "The remaining notes are on the crystal's structure and ground state.", "r²SCAN leaves the 4f electron of trivalent Ce at the Fermi level, which can make an insulator a metal. A partly filled 4f shell has several states in r²SCAN, and a calculation can end in one that is up to 0.1 eV per atom above the lowest.", "r²SCAN+rVV10 can choose the wrong magnetic order, or give one to a crystal that really has none."], "structure": {"cell": {"a": 4.562, "b": 15.774, "c": 12.108}, "sites": [["Rb", "4c", 0, 0.2546, 0.25], ["Ce", "4a", 0, 0, 0], ["Mn", "4c", 0, 0.5381, 0.25], ["Te", "4c", 0, 0.9362, 0.25], ["Te", "8f", 0, 0.3672, 0.5642]], "relaxed_in": "r²SCAN+rVV10", "starting_structure": "a calculated one from the Open Quantum Materials Database"}, "values": {"band_gap_eV": 2.35, "gap_type": "indirect", "least_direct_gap_eV": 2.48, "band_gap_with_spin_orbit_eV": null}, "ground_state": {"method": "r²SCAN+rVV10", "program": "dft", "energy_above_hull_meV_per_atom": 5, "band_gap_eV": 0.98, "band_gap_with_spin_orbit_eV": 0.93, "magnetic_order": "antiferromagnetic"}, "notes_on_the_results": {"notes": ["HSE06 with spin–orbit coupling isn't set up here for magnets. The change that the coupling makes in r²SCAN+rVV10 would leave a gap of 2.30 eV, but what it does to this partly filled shell there needn't hold in HSE06."]}, "run_times": {"this_property": ["HSE06 single point with band energies (24 atoms, 8 k-points, bands at 6 k-points, spin-polarised): 43 min on 32 vCPUs (Intel Xeon)."]}}